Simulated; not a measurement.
{"formula": "LaTiO3", "space_group": "R-3c", "property": "refractive index and optical absorption", "method": {"name": "r²SCAN+U by independent particles, moved to HSE06's gap, without excitons, local fields, phonons or spin–orbit coupling", "program": "dft", "known_error": "We have no test on magnets, and in our tests on 54 other crystals with direct gaps over 1.2 eV, it missed the refractive index measured below the gap by 3% on average."}, "notes": ["In a magnet one shift for all transitions is crude, and those within an ion's own shell, which colour many such crystals, are missing. r²SCAN+U misplaces the f levels of La, so the transitions from or to them are unreliable.", "HSE06 can hold up moments and open a false gap in a compound that is really a metal, as many with one d electron or a mixed valence are.", "The onsets share the error of HSE06's gap. In our tests on seven magnetic oxides of Ti or V, HSE06's gap was 0.9 to 2.2 eV wider than the measured one.", "The remaining notes are on the crystal's structure and ground state.", "r²SCAN+U can choose the wrong magnetic order, or give one to a crystal that really has none.", "A U can give moments to a compound with one d electron that really has none, as it does the metal SrVO₃, and VO₂, whose ions really pair.", "With a U, an order of the d orbitals can distort a crystal far more than it really does."], "caution": "The crystal's structure or ground state is in some doubt; see the notes after the results.", "structure": {"cell": {"a": 5.744, "c": 13.131}, "sites": [["La", "6a", 0, 0, 0.25], ["Ti", "6b", 0, 0, 0], ["O", "18e", 0.4198, 0, 0.25]], "relaxed_in": "r²SCAN+U (U = 1.4 eV on Ti)", "starting_structure": "a calculated one from the Open Quantum Materials Database"}, "values": {"refractive_index_at_long_wavelengths": 2.29, "electronic_permittivity": 5.24, "refractive_index_at_589_nm": 2.49, "refractive_index_at_589_nm_by_polarisation": {"across c": 2.44, "along c": 2.59}, "birefringence_at_long_wavelengths": 0.071, "birefringence_at_589_nm": 0.15, "abbe_number": null, "onset_of_direct_absorption_at_1_per_μm_eV": 2.43, "onset_above_band_gap_eV": 0.52, "onset_of_direct_absorption_at_10_per_μm_eV": 2.47, "direct_absorption_at_589_nm_per_μm": 0, "efficiency_of_an_ideal_solar_cell_0.5_μm_thick_by_direct_absorption_percent": 9.6}, "ground_state": {"method": "r²SCAN+U", "program": "dft", "energy_above_hull_meV_per_atom": 11, "magnetic_order": "antiferromagnetic"}, "notes_on_the_results": {"notes": ["Every transition is moved up by 0.87 eV, which makes the least direct gap 2.43 eV, as in HSE06. The band gap in HSE06 is 1.91 eV, and without phonons nothing is absorbed between the two.", "The transition across r²SCAN+U's least direct gap, at Γ, is forbidden or nearly so: its Kane energy 2|p|²/m is under 0.01 eV. The first transition at that point whose mean Kane energy is 1 eV or more lies 2.84 eV higher. But absorption is strong just above that gap, so the transition across the least direct gap doesn't describe the edge.", "Up to 9 eV, the mean ε₂, smoothed by 0.1 eV, has peaks of 2.7 at 2.6 eV, 2.9 at 3.5 eV, 1.1 at 4.4 eV and 6.2 at 6.9 eV.", "The mean index rises by 0.2539 from 656 to 486 nm, for an Abbe number of 5.9, which doesn't count, since the crystal absorbs at or near those wavelengths.", "Sunlight (AM1.5G) offers 16.6 mA/cm² above the band gap of 1.91 eV, of which a film 500 nm thick on a mirror, with no reflection at its front, absorbs 6.6 by direct transitions. With only the radiative loss of a perfect absorber with that gap, a film's efficiency would be 9.6%. With so indirect a gap a real film also absorbs with a phonon's help, as silicon does, and could be far more efficient.", "The remaining notes are on the crystal's structure and ground state.", "The crystal's relaxation began in space group Imma with 10 atoms in the primitive cell, and didn't keep that symmetry, though it ended within 0.03 Å of some that it had lacked.", "The crystal lies 11 meV per atom above another structure of this formula, a measured one (COD 1532652) in space group Pnma.", "Against the structure on which the magnetic orders were first compared, the lowest one's relaxation strains the crystal by up to 3.9% and shifts atoms by up to 0.34 Å."]}, "run_times": {"this_property": ["HSE06 single point with band energies (10 atoms, 60 k-points, bands at 7 k-points, spin-polarised): 38 s on 16 vCPUs (AMD EPYC).", "r²SCAN+U single point with independent-particle optics (10 atoms, 7×7×7 k-mesh, 104 bands, k·p interpolation between the k-points, spin-polarised): 54 s on 16 vCPUs (AMD EPYC).", "r²SCAN+U single point with independent-particle optics (10 atoms, 7×7×7 k-mesh, 1 k-point for the optics, 49 empty bands, spin-polarised): 48 s on 16 vCPUs (AMD EPYC).", "Together these used 37 vCPU-minutes."]}}